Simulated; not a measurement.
{"formula": "HgCdSe2", "space_group": "P3m1", "property": "Bader charges", "method": {"name": "r²SCAN+rVV10, with Bader's analysis of the density", "program": "our DFT code", "known_error": "In our tests on over 100 crystals, our DFT code's and VASP's mean charges of an element differed by 0.01 e in the median, and by about 0.3 e at most, in perchlorates, where our DFT code's match a calculation with all the electrons."}, "notes": ["Sites are numbered by element in the order of the structure's list, and are given only where an element's atoms differ by 0.05 e or more.", "A Bader charge is not an oxidation state: in a salt it's usually smaller, and in an alloy it also counts how the atoms share the space.", "Our own script averages the atoms' charges, and gives any maximum of the density on a bond between two like atoms of a non-metal or metalloid to those atoms.", "The values leave out spin–orbit coupling."], "caution": "The crystal's structure or ground state is in some doubt; see the notes after the results.", "values": {"mean_charges_e": {"Hg": 0.44, "Cd": 0.81, "Se": -0.63}, "charges_of_unlike_sites_e": {"Se1": -0.72, "Se2": -0.54}, "mean_basin_volumes_Å3": {"Hg": 27.1, "Cd": 22.3, "Se": 32.8}}, "structure": {"cell": {"a": 4.332, "c": 7.069}, "sites": [["Hg", "1a", 0, 0, 0], ["Cd", "1b", "1/3", "2/3", 0.4972], ["Se", "1a", 0, 0, 0.3769], ["Se", "1b", "1/3", "2/3", 0.8725]], "relaxed_in": "r²SCAN+rVV10", "starting_structure": "a calculated one from the Open Quantum Materials Database"}, "ground_state": {"method": "r²SCAN+rVV10", "program": "our DFT code", "energy_above_hull_meV_per_atom": 18, "magnetic_order": "none"}, "notes_on_the_results": {"notes": ["The remaining notes are on the crystal's structure and ground state.", "In r²SCAN+rVV10, a gap as narrow as this crystal's is often half the real one, or less."]}, "run_times": {"this_property": ["Our DFT code, r²SCAN+rVV10 single point with Bader charges (4 atoms, 2,250 k-points): 28 s on 4 vCPUs (AMD EPYC)."]}}